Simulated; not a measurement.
{"formula": "Zn2GeSiN4", "space_group": "P2_1", "property": "point defect", "of": {"defect": "Li on Zn's site", "site": ["Zn", "2a", 0.0787, 0, 0.3721]}, "method": {"name": "DD-RSH-CAM supercell at one k-point, with the atoms held where r²SCAN left them after a search in PBEsol, and corrected for its size", "program": "VASP 6.6.1, with our DFT code for the band gap and the permittivities, and pydefect 0.10.1 for the correction", "known_error": "Four deep acceptors' levels were 0.4 to 1.2 eV deeper than measured."}, "notes": ["Charges from +1 to −1 were calculated, in a supercell of 64 atoms whose images lie 9.7 Å apart. There, at one mean-value k-point, away from Γ, VASP relaxed eleven defect structures with PBEsol, and then, with r²SCAN, the best at each charge that the defect held. A relaxation stops, often at its first step in the second functional, once it is predicted to gain under 4 meV more in the first or 8 meV in the second, and that gain is counted. One that runs out of steps may have up to 50 meV left. The size correction (after Kumagai and Oba) uses a static permittivity of 9.3 to 10.1 by axis. Of two sites it is on the one that is lowest at a charge of −1, by 0.02 eV in PBEsol. Its other charges were started only there, and on another site its levels may differ.", "Only the nearest neighbours are listed, so longer bonds may be left out.", "The remaining notes are on the crystal's structure and ground state.", "The gap in r²SCAN is typically 20 to 30% too narrow, by our tests."], "caution": "Some of these results are doubtful; see the notes after them.", "values": {"host_band_gap_eV": 4.8, "stable_charges": [0, -1], "further_charges_may_be_stable": true, "transition_levels": [{"charges": "0/-1", "above_valence_band_eV": 1.21, "below_conduction_band_eV": 3.59}]}, "structure": {"cell": {"a": 5.343, "b": 5.098, "c": 6.342, "beta": 90.25}, "sites": [["Zn", "2a", 0.0787, 0, 0.3721], ["Zn", "2a", 0.4106, 0.5009, 0.8788], ["Ge", "2a", 0.4245, 0.503, 0.3704], ["Si", "2a", 0.0742, -0.0011, 0.8786], ["N", "2a", 0.0573, 0.3423, 0.9035], ["N", "2a", 0.091, 0.4007, 0.3482], ["N", "2a", 0.3864, 0.8991, 0.8603], ["N", "2a", 0.4361, 0.8653, 0.3879]], "relaxed_in": "r²SCAN", "starting_structure": "a calculated one from the Materials Project"}, "ground_state": {"method": "r²SCAN", "program": "our DFT code", "energy_above_hull_meV_per_atom": 6, "magnetic_order": "none"}, "notes_on_the_results": {"notes": ["VASP then ran DD-RSH-CAM on two of the defect's structures and on the perfect cell, with the atoms held. Those are the states that were stable in r²SCAN or might become so, and the hybrid hasn't tested any other charge. The valence-band top is the perfect cell's highest level, moved by r²SCAN's step from its k-point to the true top, and the gap of 4.8 eV is DD-RSH-CAM's by our DFT code. DD-RSH-CAM's share of exact exchange falls from 100% at short range to 20% at long range, which is the inverse of the crystal's electronic permittivity, and is half way between at 0.3 Å.", "As the Fermi level rises through the gap, the defect's charge goes from 0 to −1. (0/−1) lies 1.21 eV above the valence-band top and 3.59 eV below the conduction-band bottom. No positive state was found to be stable in the gap (but no starting structure put a second hole into the first one's distortion).", "Counting from the valence-band top, the study from r²SCAN's energies, in HSE06's gap of 4.2 eV, has (0/−1) at 0.74 eV. That puts (0/−1) 3.42 eV below HSE06's conduction-band bottom. That study's energy at a charge of 0 isn't plain r²SCAN's, whose self-interaction tends to spread a carrier. The trapped hole's energy is taken from its orbital, as calculated in the same structure without that carrier.", "At a charge of −1, it has 4 N at 2.03 to 2.09 Å, where Zn had 4 N at 2.03 to 2.06 Å. At a charge of 0, with one unpaired electron and 67% of the atoms' spin on one N, it has 3 N at 1.97 to 2.03 Å, where Zn had 4 N at 2.03 to 2.06 Å (of which 1 N is now 2.45 Å away).", "At a charge of 0, DD-RSH-CAM leaves a force of 0.7 eV/Å, net of any in the perfect cell, on an atom, so that state might gain up to some tenths of an eV by relaxing. With self-interaction taken out, the study in r²SCAN traps a hole 0.74 eV from the valence-band top, at a charge of 0. Methods can differ by half an eV or more on such a carrier, even on one structure."]}, "run_times": {"this_property": ["Our DFT code, r²SCAN DFPT permittivity and Born charges with their ground state (16 atoms, 54 k-points, further k-points of its own for the field's response): 38 s on 4 vCPUs (Intel Xeon 6975P-C).", "Our DFT code, RPA@r²SCAN dielectric matrix at one q-point with its ground state (16 atoms, 4 k-points, 720 empty bands, 150 eV screening cutoff): 21 s on 16 vCPUs (AMD EPYC).", "Our DFT code, DD-RSH-CAM single point (16 atoms, 36 k-points): 51 s on 16 vCPUs (AMD EPYC).", "Our DFT code, DD-RSH-CAM's screened stand-in single point with band energies (16 atoms, 36 k-points, bands at 3 k-points): 53 s on 16 vCPUs (AMD EPYC).", "Our DFT code, r²SCAN single point (16 atoms, 54 k-points): 17 s on 4 vCPUs (Intel Xeon Platinum 8259CL).", "Our DFT code, HSE06 single point with band energies (16 atoms, 36 k-points, bands at 3 k-points): 67 s on 16 vCPUs (Intel Xeon).", "Our DFT code, r²SCAN single point with band energies (16 atoms, 108 k-points, bands at 4 k-points): 25 s on 4 vCPUs (Intel Xeon 6975P-C).", "Our DFT code, r²SCAN DFPT Γ-point phonons, permittivity and Born charges with their ground state (16 atoms, 54 k-points, further k-points of its own for the field's response): 1.7 min on 4 vCPUs (Intel Xeon 6975P-C).", "pydefect, finite-size charge corrections, 17 runs: 1 to 3 s each on 4 vCPUs, summing to 37 s.", "Its runs, timed or not, include those on the perfect crystal, and the semilocal search for the defect's structures."]}}